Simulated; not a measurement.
{"material": "amorphous SiO₂/largely crystalline HfO₂ with an oxide layer of 50% Al and 50% Tm", "family": "dipole layers between amorphous silica and largely crystalline hafnia", "design": {"dopant": "Tm", "codopant": "Al", "share": 50}, "added_cations_1e14_per_cm2": {"Al": 3.63, "Tm": 3.63}, "method": "Learned potentials made this structure. NEP89 quenched the two films, and PET-MAD relaxed them, and then, with every mass set to 25 u, melted the middle of the stack at 5000 K, held it at 3200 K for 4.5 ps, cooled it to 1400 K in 9 ps and then to 100 K, and relaxed it. r²SCAN in our DFT code at 500 eV (PAW, Γ point, dipole correction) then relaxed it for up to 12 steps, towards 0.12 eV/Å. Atoms tagged 0 stayed where the potentials put them, and those tagged 2 moved as one body. The undoped stacks' and crystalline oxides' values were calculated beforehand in our DFT code, with the same PAW files. A threshold shift is the vacuum step of a blank, which is the same stack with a layer of HfO₂, less this stack's. The learned potential is poor for open 4f shells, so it melted Lu in place of Tm, and only the DFT relaxation tells the two apart. There Tm is trivalent, with its 4f electrons held in the core, so their levels are left out of the gap.", "check_against_measurements": "This method missed its check: for six elements, differences between mean shifts were 0.32 V off, where 0.25 was allowed and predicting no change gives 0.44. That supports a large change's direction, and not its size. The other quantities are unchecked. Measured with Al alone, in other stacks: +40 mV for each 10¹⁴/cm² (Suarez-Segovia et al., IEEE Electron Device Letters), and +0.12 V for 0.56 nm of its oxide (Zheng et al., IEEE Transactions on Electron Devices, 2022). No measured shift was compared for Tm.", "limits": "There is no silicon channel, gate metal or fixed charge, and the layer was put at the interface by hand. The potentials have no explicit long-range electrostatics. PET-MAD's energies favour large dipoles more than r²SCAN's do, so it probably exaggerates differences between layers. The slab's free faces can set its gap. The melt's height is fixed by an assumed volume for each oxide, which the added thickness mostly repeats.", "note": "This is one small glass. Its step scatters from glass to glass by 0.6 to 1.2 V, depending on the layer, so only the mean of many is a prediction. A state's shares are as our DFT code divides it among the atoms, and another division would give other shares.", "caution": "Some of these results are doubtful; see the notes after them.", "zero_of_the_shifts": "The blank only adds HfO₂ to HfO₂, which should shift nothing, yet its vacuum step lies 0.26 ± 0.05 V from that of the stack with no layer, for an unknown cause. So the zero of these shifts is unsure by about that much, and those from the blank were mostly more negative than the measured ones. This layer's mean shift is negative from the blank and positive from the stack with no layer, so the calculation doesn't show which way it moves a threshold.", "threshold_shift_of_all_cells_V": {"mean": -0.088, "standard_error": 0.086, "cells": 127, "mean_from_the_stack_with_no_layer": 0.173}, "r2SCAN": {"vacuum_step_hafnia_less_silica_eV": -0.304, "slab_gap_eV": 4.131, "highest_filled_state_shares": {"O": 0.95, "Si": 0.0, "Hf": 0.05, "Al": 0.0, "Tm": 0.0}, "lowest_empty_state_shares": {"O": 0.55, "Si": 0.05, "Hf": 0.33, "Al": 0.02, "Tm": 0.05}, "threshold_shift_V": -1.623, "largest_force_left_eV_per_angstrom": 0.071, "dopants": {"Al": {"effective_coordination_number": 3.91, "oxygen_bond_angstrom": 1.769, "share_of_its_oxygens_on_Si": 0.47, "share_of_its_oxygens_on_Hf": 0.47}, "Tm": {"effective_coordination_number": 5.46, "oxygen_bond_angstrom": 2.223, "share_of_its_oxygens_on_Si": 0.48, "share_of_its_oxygens_on_Hf": 0.7}}, "Si_O_Si_bridges": 40, "oxygens_on_one_Si": 17, "O_O_bonds": 0}, "structure_from_the_learned_potentials": {"cell_angstrom": [10.5, 10.5, 29.0], "elements": "O O O O Si O O Si Si Si O O Si O O O O Si Si O O O O O Si Si O Si O O O O O Si Si Si O Si Si Si Si O O O O O O Si O O O O O O O O O O Si Si Si O O Si O O Si O O O Si O O O O O Hf O O Hf O O O O Hf O O O O O O O Hf O Hf O Hf O O Hf O O Hf Hf Hf Hf O Hf Hf O O Hf O O Hf O O O O O O Hf Hf O Hf O O O O O Hf Hf Hf O O Hf O Hf O O Hf O O O Al O O O O Al Tm Al O O O Tm O Al Tm O O Tm O O", "tags": "10110100000110001001000101100101011111111000110110010101111011101001000121111222212212211111221112221112111221121212212121112112121222221221122211111111111111111111", "positions_angstrom": [[5.237, 7.99, 10.921], [8.428, 9.501, 7.507], [1.234, 2.697, 9.722], [2.843, 7.724, 9.778], [6.46, 1.243, 6.03], [9.296, 5.985, 13.614], [7.334, 5.438, 5.747], [0.918, 10.482, 6.544], [5.293, 10.36, 8.275], [8.407, 6.592, 6.206], [3.147, 2.494, 6.113], [0.306, 3.73, 12.342], [5.78, 2.972, 16.325], [2.041, 4.934, 6.083], [6.105, 4.55, 7.997], [6.341, 0.931, 7.623], [5.484, 10.417, 9.938], [0.314, 2.493, 8.357], [7.405, 8.448, 8.202], [1.535, 10.228, 10.196], [0.814, 1.424, 7.267], [8.409, 8.034, 5.375], [5.873, 8.886, 7.814], [6.61, 2.271, 17.507], [0.693, 5.272, 6.951], [6.35, 9.132, 10.825], [2.769, 3.72, 11.729], [3.574, 0.929, 6.158], [9.287, 2.164, 8.75], [5.189, 2.741, 9.772], [3.861, 0.274, 7.634], [2.113, 1.432, 12.047], [2.281, 0.068, 5.646], [0.405, 9.47, 9.311], [10.384, 3.349, 17.704], [1.336, 2.798, 11.348], [4.417, 5.17, 10.211], [1.45, 6.874, 9.574], [9.087, 1.277, 10.138], [10.44, 4.886, 13.531], [1.9, 10.276, 11.758], [7.872, 6.982, 7.698], [10.147, 10.115, 5.596], [5.003, 0.852, 5.36], [6.855, 9.716, 12.185], [0.258, 7.942, 9.844], [0.218, 3.897, 7.616], [3.096, 5.23, 11.168], [2.08, 5.55, 16.341], [9.927, 5.966, 6.18], [1.153, 6.205, 8.179], [5.738, 9.123, 17.299], [7.592, 0.254, 5.37], [0.924, 9.807, 12.928], [3.555, 4.084, 8.124], [7.603, 1.45, 10.63], [3.397, 6.574, 12.067], [5.179, 1.906, 15.245], [2.533, 4.929, 14.851], [6.264, 4.364, 6.365], [3.66, 7.924, 11.19], [9.57, 10.29, 9.678], [1.616, 5.599, 10.557], [4.898, 4.13, 9.037], [10.085, 1.678, 11.425], [6.743, 2.852, 5.916], [3.355, 4.049, 6.498], [9.734, 3.762, 14.546], [0.94, 9.397, 7.748], [4.732, 4.597, 5.81], [8.635, 9.6, 5.897], [7.473, 8.577, 9.812], [4.517, 9.469, 21.824], [5.341, 1.408, 12.45], [8.353, 9.632, 17.742], [5.956, 3.664, 19.638], [9.825, 0.177, 16.718], [7.286, 0.723, 23.584], [1.988, 9.468, 21.618], [0.746, 2.47, 23.206], [7.285, 7.725, 23.596], [4.494, 3.63, 17.125], [7.285, 4.218, 23.59], [4.842, 4.224, 23.633], [4.4, 10.392, 16.223], [4.842, 7.718, 23.635], [4.521, 2.472, 21.819], [8.629, 7.797, 19.971], [6.034, 0.64, 19.603], [5.998, 9.926, 14.88], [10.215, 2.974, 19.305], [3.079, 9.076, 17.565], [5.991, 2.47, 23.213], [9.764, 9.469, 21.827], [3.23, 4.778, 17.923], [4.044, 5.337, 14.464], [4.773, 2.034, 19.115], [4.844, 0.722, 23.635], [7.237, 5.978, 21.635], [5.989, 9.469, 23.216], [8.589, 0.604, 20.04], [3.235, 8.008, 19.943], [9.649, 2.015, 13.51], [0.74, 5.97, 23.209], [1.591, 2.112, 19.513], [1.828, 9.204, 19.198], [0.65, 7.642, 18.502], [3.402, 7.72, 22.104], [5.985, 5.971, 23.216], [9.47, 2.161, 17.063], [0.801, 9.34, 15.955], [8.65, 7.722, 22.117], [3.158, 3.485, 19.589], [7.235, 9.471, 21.631], [6.372, 5.618, 19.763], [4.52, 5.972, 21.816], [10.098, 4.224, 23.637], [7.272, 6.129, 18.032], [2.039, 7.723, 23.582], [8.691, 9.917, 15.272], [9.766, 5.973, 21.823], [9.123, 6.392, 18.675], [7.292, 9.561, 19.524], [0.826, 0.39, 18.539], [3.406, 4.221, 22.101], [8.41, 4.725, 19.856], [3.129, 0.779, 19.973], [1.992, 2.472, 21.618], [9.156, 7.202, 16.57], [2.039, 4.217, 23.575], [4.537, 7.773, 18.395], [3.407, 0.72, 22.101], [8.653, 4.222, 22.116], [10.099, 0.721, 23.636], [9.768, 2.474, 21.823], [0.744, 9.468, 23.208], [6.038, 7.852, 19.692], [8.656, 0.721, 22.113], [2.039, 0.718, 23.572], [3.964, 1.188, 17.53], [7.36, 8.728, 16.034], [1.989, 5.976, 21.622], [10.096, 7.718, 23.64], [7.241, 2.476, 21.629], [6.522, 0.41, 13.462], [3.24, 9.339, 11.886], [4.391, 5.804, 19.171], [1.523, 3.249, 17.686], [6.739, 6.927, 15.207], [5.9, 1.579, 10.794], [3.655, 2.089, 13.687], [1.322, 10.268, 14.568], [6.422, 4.33, 15.635], [4.43, 6.458, 16.85], [0.224, 1.103, 14.888], [0.757, 7.32, 16.433], [2.376, 3.355, 14.695], [5.356, 5.859, 15.497], [7.882, 2.497, 19.338], [9.853, 4.832, 17.306], [3.024, 0.224, 14.711], [8.365, 5.441, 15.515], [7.846, 1.541, 13.673], [1.33, 5.636, 13.957]]}, "structure_after_r2SCAN": {"cell_angstrom": [10.5, 10.5, 29.0], "elements": "O O O O Si O O Si Si Si O O Si O O O O Si Si O O O O O Si Si O Si O O O O O Si Si Si O Si Si Si Si O O O O O O Si O O O O O O O O O O Si Si Si O O Si O O Si O O O Si O O O O O Hf O O Hf O O O O Hf O O O O O O O Hf O Hf O Hf O O Hf O O Hf Hf Hf Hf O Hf Hf O O Hf O O Hf O O O O O O Hf Hf O Hf O O O O O Hf Hf Hf O O Hf O Hf O O Hf O O O Al O O O O Al Tm Al O O O Tm O Al Tm O O Tm O O", "tags": "10110100000110001001000101100101011111111000110110010101111011101001000121111222212212211111221112221112111221121212212121112112121222221221122211111111111111111111", "positions_angstrom": [[5.281, 7.919, 10.871], [8.428, 9.501, 7.507], [1.258, 2.665, 9.686], [2.883, 7.67, 9.747], [6.46, 1.243, 6.03], [9.183, 5.907, 13.414], [7.334, 5.438, 5.747], [0.918, 10.482, 6.544], [5.293, 10.36, 8.275], [8.407, 6.592, 6.206], [3.147, 2.494, 6.113], [0.244, 3.725, 12.185], [5.736, 2.768, 16.099], [2.041, 4.934, 6.083], [6.105, 4.55, 7.997], [6.341, 0.931, 7.623], [5.485, 10.394, 9.922], [0.314, 2.493, 8.357], [7.405, 8.448, 8.202], [1.598, 10.213, 10.114], [0.814, 1.424, 7.267], [8.409, 8.034, 5.375], [5.873, 8.886, 7.814], [6.583, 2.072, 17.254], [0.693, 5.272, 6.951], [6.354, 9.107, 10.819], [2.738, 3.672, 11.708], [3.574, 0.929, 6.158], [9.287, 2.164, 8.75], [5.213, 2.725, 9.726], [3.861, 0.274, 7.634], [2.101, 1.371, 11.991], [2.281, 0.068, 5.646], [0.427, 9.452, 9.305], [10.31, 3.097, 17.41], [1.303, 2.736, 11.311], [4.414, 5.136, 10.232], [1.469, 6.856, 9.576], [9.095, 1.243, 10.109], [10.341, 4.837, 13.364], [1.964, 10.218, 11.673], [7.872, 6.982, 7.698], [10.147, 10.115, 5.596], [5.003, 0.852, 5.36], [6.812, 9.727, 12.171], [0.288, 7.931, 9.855], [0.218, 3.897, 7.616], [3.085, 5.191, 11.182], [1.998, 5.302, 16.172], [9.927, 5.966, 6.18], [1.153, 6.205, 8.179], [5.714, 8.924, 17.167], [7.592, 0.254, 5.37], [0.97, 9.625, 12.76], [3.555, 4.084, 8.124], [7.615, 1.419, 10.602], [3.402, 6.554, 12.062], [5.193, 1.68, 15.016], [2.372, 4.701, 14.681], [6.264, 4.364, 6.365], [3.708, 7.878, 11.153], [9.593, 10.266, 9.654], [1.618, 5.583, 10.56], [4.898, 4.13, 9.037], [10.109, 1.622, 11.382], [6.743, 2.852, 5.916], [3.355, 4.049, 6.498], [9.672, 3.71, 14.403], [0.94, 9.397, 7.748], [4.732, 4.597, 5.81], [8.635, 9.6, 5.897], [7.495, 8.586, 9.804], [4.364, 9.141, 21.511], [5.309, 1.405, 12.372], [8.28, 9.374, 17.47], [5.856, 3.4, 19.368], [9.736, -0.073, 16.492], [7.133, 0.395, 23.271], [1.835, 9.139, 21.305], [0.593, 2.142, 22.894], [7.132, 7.397, 23.283], [4.408, 3.448, 16.794], [7.132, 3.89, 23.277], [4.689, 3.895, 23.32], [4.306, 10.18, 16.079], [4.689, 7.389, 23.322], [4.368, 2.144, 21.506], [8.495, 7.493, 19.662], [5.896, 0.334, 19.365], [5.9, 9.741, 14.748], [10.134, 2.717, 19.012], [3.033, 8.902, 17.311], [5.838, 2.142, 22.9], [9.611, 9.141, 21.514], [3.14, 4.499, 17.695], [3.922, 4.924, 14.236], [4.682, 1.773, 18.992], [4.691, 0.394, 23.322], [7.084, 5.65, 21.322], [5.836, 9.141, 22.903], [8.457, 0.293, 19.728], [3.101, 7.686, 19.629], [9.588, 1.951, 13.43], [0.587, 5.642, 22.896], [1.474, 1.826, 19.21], [1.743, 8.956, 18.936], [0.569, 7.391, 18.188], [3.25, 7.392, 21.791], [5.832, 5.643, 22.903], [9.368, 1.926, 16.783], [0.749, 9.141, 15.725], [8.497, 7.393, 21.804], [3.042, 3.224, 19.355], [7.082, 9.143, 21.318], [6.322, 5.352, 19.421], [4.367, 5.644, 21.503], [9.945, 3.896, 23.324], [7.249, 5.815, 17.672], [1.886, 7.395, 23.269], [8.625, 9.657, 15.009], [9.613, 5.645, 21.51], [9.095, 6.14, 18.386], [7.148, 9.263, 19.199], [0.684, 0.116, 18.244], [3.253, 3.893, 21.788], [8.317, 4.438, 19.548], [2.964, 0.444, 19.679], [1.839, 2.144, 21.305], [9.073, 6.999, 16.32], [1.886, 3.889, 23.262], [4.444, 7.517, 18.111], [3.254, 0.392, 21.788], [8.5, 3.894, 21.803], [9.946, 0.393, 23.323], [9.615, 2.146, 21.51], [0.591, 9.139, 22.895], [5.935, 7.517, 19.416], [8.503, 0.393, 21.8], [1.886, 0.39, 23.259], [3.923, 1.039, 17.332], [7.273, 8.51, 15.779], [1.836, 5.648, 21.309], [9.944, 7.39, 23.327], [7.088, 2.148, 21.316], [6.42, 0.409, 13.468], [3.337, 9.331, 11.793], [4.34, 5.539, 18.843], [1.447, 2.956, 17.399], [6.604, 6.716, 14.936], [5.914, 1.558, 10.754], [3.606, 2.075, 13.59], [1.294, 10.126, 14.398], [6.336, 4.114, 15.355], [4.315, 6.308, 16.508], [0.151, 0.919, 14.692], [0.664, 7.09, 16.081], [2.047, 3.162, 14.475], [5.242, 5.616, 15.218], [7.82, 2.23, 19.052], [9.812, 4.594, 17.043], [2.974, 0.122, 14.557], [8.226, 5.256, 15.338], [7.8, 1.483, 13.663], [1.223, 5.591, 13.859]]}, "notes_on_the_results": {"known_limit": "Where our DFT code holds a lanthanide's 4f shell in the core, it uses pslibrary's PAW files with an added f projector. That projector was set by agreement with VASP, so a repeat in VASP isn't wholly independent. "}, "run_times": ["melt and quench of 2 cells with the learned potential PET-MAD, 64 runs (164 atoms): 3,037 to 5,929 s each on 4 vCPUs (AMD EPYC, Intel Xeon).", "r²SCAN relaxation in our DFT code, 127 runs (164 atoms): 94 to 840 s each on 16 vCPUs (AMD EPYC, Intel Xeon).", "HSE06 single point in our DFT code, 4 runs (164 atoms): 530 to 1,198 s each on 16 vCPUs (AMD EPYC, Intel Xeon)."]}